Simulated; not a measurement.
{"formula": "PbZrV2O8", "space_group": "P-3m1", "property": "orbital make-up of the electronic states", "method": {"name": "r²SCAN, with Löwdin's projections of the states", "program": "our DFT code", "known_error": "In our tests on 61 crystals, our DFT code and VASP agreed within 0.05 eV on a centre and 1 point on a share nine times in ten, but another choice of orbitals often changes a share by 10 to 60% of itself, and typically moves a centre by 0.1 eV, or by 0.3 for an early metal's d and 0.7 for a metal's p."}, "notes": ["Our DFT code projects the states on free atoms' orbitals, made orthogonal by Löwdin's method, and our own script averages over energy, so counts and shares are approximate.", "A shell's centre is the mean energy of the middle 80% of its filled states, over all its element's atoms, and its marks are the means around their 10% and 90% points. Its count includes its share of the bonds, so a formally empty shell has one too.", "What a shell has below the lowest energy that is counted, as in the 2s bands of N, O and F, is left out, so its count can be short.", "Energies are from the valence-band top, and states are counted down to −12 eV, or −17 for Pb 6s. A shell may have gaps between its marks, so its centre is a mean and needn't be a level. Weight in a distant band can pull a mark far out, and the centre too.", "The shares of the highest filled and the lowest empty state are means over any states that are degenerate with them. Those within 0.3 eV can differ, since a flatter band nearby can outweigh that state.", "The rest of the states lies in shells that aren't named, such as most elements' outer s, or in no orbital, as between the atoms. Most metals' empty p shells aren't projected on, so their neighbours' counts and shares take in part of that weight.", "These states are calculated without spin–orbit coupling, which would split Pb 6p.", "The remaining notes are on the crystal's structure and ground state.", "In our tests on thirteen oxides of pentavalent V, the gap in r²SCAN was from 13% narrower than the measured one to 30% wider, and more often wider."], "structure": {"cell": {"a": 5.638, "c": 6.892}, "sites": [["Pb", "1a", 0, 0, 0], ["Zr", "1b", 0, 0, 0.5], ["V", "2d", "1/3", "2/3", 0.2288], ["O", "2d", "1/3", "2/3", 0.9924], ["O", "6i", 0.1644, 0.8356, 0.3078]], "relaxed_in": "r²SCAN", "starting_structure": "a calculated one from the Alexandria database"}, "values": {"filled_shells": {"Pb 6s": {"electrons_per_atom": 1.9, "centre_eV": -5.2, "lower_mark_eV": -6.5, "upper_mark_eV": -0.9}, "Pb 6p": {"electrons_per_atom": 0.7, "centre_eV": -2.97, "lower_mark_eV": -3.9, "upper_mark_eV": -1.3}, "Zr 4d": {"electrons_per_atom": 1.7, "centre_eV": -3.22, "lower_mark_eV": -4.3, "upper_mark_eV": -1.2}, "V 3d": {"electrons_per_atom": 2.9, "centre_eV": -2.88, "lower_mark_eV": -4.1, "upper_mark_eV": -1.6}, "O 2p": {"electrons_per_atom": 4.8, "centre_eV": -1.92, "lower_mark_eV": -3.8, "upper_mark_eV": -0.4}}, "shares_within_0.3_eV_of_the_valence_band_top_percent": {"O 2p": 95, "Pb 6s": 3, "V 3d": 1, "the rest": 1}, "shares_within_0.3_eV_of_the_conduction_band_bottom_percent": {"V 3d": 61, "Zr 4d": 19, "O 2p": 13, "Pb 6p": 5, "the rest": 2}, "shares_of_the_highest_filled_state_percent": {"O 2p": 100}, "shares_of_the_lowest_empty_state_percent": {"V 3d": 62, "Zr 4d": 25, "O 2p": 11, "the rest": 2}}, "ground_state": {"method": "r²SCAN", "program": "our DFT code", "energy_above_hull_meV_per_atom": 32, "magnetic_order": "none"}, "run_times": {"this_property": ["Our DFT code, r²SCAN single point with density of states (12 atoms, 100 k-points, 1,152-point k-mesh for the density of states): 14 s on 16 vCPUs (Intel Xeon)."]}}